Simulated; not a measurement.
{"material": "amorphous SiO₂/largely crystalline HfO₂ with an oxide layer of 50% Dy and 50% V", "family": "dipole layers between amorphous silica and largely crystalline hafnia", "design": {"dopant": "Dy", "codopant": "V", "share": 50}, "added_cations_1e14_per_cm2": {"Dy": 3.63, "V": 3.63}, "method": "Learned potentials made this structure. NEP89 quenched the two films, and PET-MAD relaxed them, and then, with every mass set to 25 u, melted the middle of the stack at 5000 K, held it at 3200 K for 4.5 ps, cooled it to 1400 K in 9 ps and then to 100 K, and relaxed it. r²SCAN in our DFT code at 500 eV (PAW, Γ point, dipole correction) then relaxed it for up to 12 steps, towards 0.12 eV/Å. Atoms tagged 0 stayed where the potentials put them, and those tagged 2 moved as one body. The undoped stacks' and crystalline oxides' values were calculated beforehand in our DFT code, with the same PAW files. A threshold shift is the vacuum step of a blank, which is the same stack with a layer of HfO₂, less this stack's. The learned potential is poor for open 4f shells, so it melted Y in place of Dy, and only the DFT relaxation tells the two apart. There Dy is trivalent, with its 4f electrons held in the core, so their levels are left out of the gap.", "check_against_measurements": "This method missed its check: for six elements, differences between mean shifts were 0.32 V off, where 0.25 was allowed and predicting no change gives 0.44. That supports a large change's direction, and not its size. The other quantities are unchecked. Measured with Dy alone, in other stacks: about −0.25 V from a 1 nm cap, of which an unknown share reached the interface (Van Elshocht et al., Journal of Vacuum Science and Technology B 27, 209, 2009). No measured shift was compared for V.", "limits": "There is no silicon channel, gate metal or fixed charge, and the layer was put at the interface by hand. The potentials have no explicit long-range electrostatics. PET-MAD's energies favour large dipoles more than r²SCAN's do, so it probably exaggerates differences between layers. The slab's free faces can set its gap. The melt's height is fixed by an assumed volume for each oxide, which the added thickness mostly repeats.", "note": "This is one small glass. Its step scatters from glass to glass by 0.6 to 1.2 V, depending on the layer, so only the mean of many is a prediction. A state's shares are as our DFT code divides it among the atoms, and another division would give other shares.", "caution": "Some of these results are doubtful; see the notes after them.", "zero_of_the_shifts": "The blank only adds HfO₂ to HfO₂, which should shift nothing, yet its vacuum step lies 0.26 ± 0.05 V from that of the stack with no layer, for an unknown cause. So the zero of these shifts is unsure by about that much, and those from the blank were mostly more negative than the measured ones.", "threshold_shift_of_all_cells_V": {"mean": -0.297, "standard_error": 0.083, "cells": 126, "mean_from_the_stack_with_no_layer": -0.037}, "r2SCAN": {"vacuum_step_hafnia_less_silica_eV": -1.346, "slab_gap_eV": 2.245, "highest_filled_state_shares": {"O": 0.95, "Si": 0.01, "Hf": 0.03, "V": 0.0, "Dy": 0.0}, "lowest_empty_state_shares": {"O": 0.28, "Si": 0.0, "Hf": 0.04, "V": 0.68, "Dy": 0.0}, "threshold_shift_V": -0.476, "largest_force_left_eV_per_angstrom": 0.093, "dopants": {"Dy": {"effective_coordination_number": 5.28, "oxygen_bond_angstrom": 2.253, "share_of_its_oxygens_on_Si": 0.33, "share_of_its_oxygens_on_Hf": 0.44}, "V": {"effective_coordination_number": 3.9, "oxygen_bond_angstrom": 1.72, "share_of_its_oxygens_on_Si": 0.18, "share_of_its_oxygens_on_Hf": 0.59}}, "Si_O_Si_bridges": 43, "oxygens_on_one_Si": 11, "O_O_bonds": 0}, "structure_from_the_learned_potentials": {"cell_angstrom": [10.5, 10.5, 29.0], "elements": "O O Si O O O O O O Si Si Si Si O O Si O Si O O O Si Si O O Si O O Si O O O O Si O Si Si O O Si O O O O O O O O Si O O O Si O O O O Si Si Si Si O Si Si O O O O O Si O O Hf O O Hf O Hf Hf O O O Hf Hf O O Hf O Hf O Hf O O O Hf O Hf O O O O O Hf O O O O O O O O O O O O O O O O Hf O O Hf Hf O O O Hf O O Hf Hf O O O Hf O O Hf Hf O Hf Hf Hf V O O V Dy O O O O O Dy Dy O O Dy O V V O O O O O O", "tags": "110010010100100011101110111010101001111001101001011001010110000100111010212121212121211122222212111112212222111211112111111211222211222212212122111111111111111111111111", "positions_angstrom": [[1.3, 8.965, 12.519], [4.548, 8.381, 9.645], [0.344, 5.976, 5.935], [9.718, 9.804, 5.124], [4.992, 2.201, 10.2], [4.152, 6.838, 7.622], [7.251, 0.693, 5.008], [9.665, 1.976, 12.426], [0.529, 8.757, 7.242], [5.617, 2.437, 11.673], [0.458, 9.596, 8.614], [3.5, 6.407, 6.195], [5.046, 5.176, 11.077], [6.832, 5.11, 6.485], [0.654, 3.058, 7.667], [5.507, 4.121, 6.353], [7.064, 10.208, 9.486], [8.21, 9.335, 10.259], [8.275, 5.74, 8.856], [6.113, 8.684, 7.628], [2.846, 2.376, 8.765], [4.216, 3.197, 9.137], [7.791, 6.179, 10.323], [4.323, 5.068, 5.738], [8.48, 10.174, 11.632], [1.309, 8.115, 11.135], [4.867, 6.618, 11.777], [5.189, 3.599, 7.861], [1.224, 2.077, 8.781], [5.562, 2.706, 5.481], [2.655, 7.253, 11.059], [8.28, 10.356, 7.211], [7.184, 2.057, 11.635], [6.818, 10.139, 7.894], [4.544, 0.043, 5.092], [0.544, 2.675, 11.834], [6.63, 7.291, 19.016], [4.991, 1.481, 12.903], [9.524, 9.294, 9.342], [5.759, 1.071, 5.645], [3.595, 9.379, 7.242], [0.4, 4.303, 12.012], [6.387, 5.406, 10.246], [9.48, 6.137, 6.865], [2.786, 10.046, 17.928], [8.721, 3.647, 7.215], [3.735, 7.748, 5.233], [1.44, 9.095, 9.808], [0.486, 8.895, 5.608], [0.591, 2.369, 10.224], [8.634, 5.559, 11.574], [1.92, 6.02, 6.413], [4.563, 8.34, 8.046], [7.669, 0.807, 13.856], [1.916, 9.595, 5.163], [3.947, 4.567, 10.01], [0.292, 7.362, 5.039], [4.118, 7.947, 11.16], [8.316, 1.12, 12.346], [8.717, 0.44, 5.74], [3.476, 9.358, 5.614], [0.119, 4.393, 5.456], [10.071, 3.192, 6.45], [10.165, 5.76, 12.122], [9.642, 1.796, 5.738], [0.574, 0.648, 8.238], [4.193, 9.249, 12.059], [1.805, 1.973, 12.508], [5.321, 3.964, 12.147], [8.234, 5.179, 7.352], [7.709, 7.805, 10.507], [5.866, 0.78, 7.241], [6.615, 5.961, 22.466], [4.578, 5.327, 18.332], [4.866, 7.075, 22.174], [3.21, 1.577, 18.405], [6.614, 4.588, 23.938], [8.468, 9.454, 19.979], [1.368, 3.298, 23.566], [9.98, 1.462, 17.002], [3.117, 4.589, 23.936], [7.54, 3.324, 17.878], [8.366, 8.548, 23.561], [4.704, 4.117, 19.932], [1.369, 9.803, 21.979], [6.18, 2.731, 15.195], [8.3, 4.444, 19.547], [9.986, 0.418, 20.311], [3.115, 5.961, 22.463], [3.116, 9.838, 23.938], [10.116, 0.715, 22.462], [10.116, 4.591, 23.938], [3.116, 2.148, 23.992], [6.616, 7.398, 23.99], [3.915, 9.321, 16.402], [1.368, 4.552, 21.982], [1.412, 4.461, 19.822], [8.183, 7.889, 18.657], [5.117, 8.006, 18.508], [3.111, 5.592, 20.357], [8.319, 0.419, 18.436], [8.364, 4.553, 21.983], [8.366, 3.297, 23.565], [10.069, 5.549, 20.27], [10.116, 2.15, 23.99], [3.115, 7.397, 23.988], [4.866, 1.826, 22.175], [10.116, 7.401, 23.989], [2.957, 8.333, 19.906], [1.987, 3.566, 17.983], [2.897, 7.608, 16.71], [8.364, 9.802, 21.978], [7.402, 5.942, 15.12], [1.211, 1.181, 18.901], [2.808, 9.576, 14.859], [6.588, 8.443, 20.284], [8.366, 7.077, 22.174], [6.758, 5.897, 19.981], [7.869, 8.75, 16.049], [6.606, 1.721, 18.773], [1.411, 6.075, 18.546], [5.116, 0.327, 18.262], [9.462, 9.944, 16.524], [6.616, 0.712, 22.465], [0.109, 9.25, 17.97], [3.205, 0.401, 20.317], [10.115, 9.841, 23.931], [1.367, 8.548, 23.562], [4.866, 9.799, 21.98], [1.368, 1.829, 22.175], [10.128, 7.053, 18.447], [1.4, 9.672, 19.726], [4.867, 4.55, 21.98], [6.617, 2.148, 23.991], [6.617, 9.839, 23.936], [4.867, 8.545, 23.564], [9.082, 5.392, 17.908], [8.366, 1.829, 22.174], [3.116, 0.712, 22.466], [3.295, 6.851, 18.512], [1.366, 7.078, 22.173], [4.805, 9.574, 19.89], [10.115, 5.963, 22.466], [4.867, 3.297, 23.564], [6.871, 7.359, 15.939], [3.637, 4.448, 15.874], [2.877, 1.845, 16.33], [2.307, 3.487, 16.264], [1.142, 8.036, 14.703], [0.869, 3.946, 15.488], [4.915, 2.814, 18.218], [6.586, 0.451, 20.382], [5.35, 7.906, 15.543], [3.052, 3.023, 20.083], [5.756, 4.389, 16.67], [9.616, 5.296, 15.609], [10.462, 9.74, 14.972], [10.367, 7.124, 16.373], [2.822, 0.114, 12.946], [6.647, 6.477, 17.462], [10.048, 1.512, 18.702], [6.048, 1.292, 14.386], [10.275, 8.346, 20.17], [5.352, 0.176, 15.382], [6.6, 3.213, 20.192], [10.325, 6.268, 13.673], [0.155, 6.972, 11.126], [9.974, 3.085, 19.434]]}, "structure_after_r2SCAN": {"cell_angstrom": [10.5, 10.5, 29.0], "elements": "O O Si O O O O O O Si Si Si Si O O Si O Si O O O Si Si O O Si O O Si O O O O Si O Si Si O O Si O O O O O O O O Si O O O Si O O O O Si Si Si Si O Si Si O O O O O Si O O Hf O O Hf O Hf Hf O O O Hf Hf O O Hf O Hf O Hf O O O Hf O Hf O O O O O Hf O O O O O O O O O O O O O O O O Hf O O Hf Hf O O O Hf O O Hf Hf O O O Hf O O Hf Hf O Hf Hf Hf V O O V Dy O O O O O Dy Dy O O Dy O V V O O O O O O", "tags": "110010010100100011101110111010101001111001101001011001010110000100111010212121212121211122222212111112212222111211112111111211222211222212212122111111111111111111111111", "positions_angstrom": [[1.153, 8.946, 12.294], [4.549, 8.346, 9.649], [0.344, 5.976, 5.935], [9.718, 9.804, 5.124], [5.061, 2.192, 10.108], [4.152, 6.838, 7.622], [7.251, 0.693, 5.008], [9.655, 1.944, 12.435], [0.529, 8.757, 7.242], [5.613, 2.421, 11.598], [0.458, 9.596, 8.614], [3.5, 6.407, 6.195], [4.995, 5.164, 11.048], [6.832, 5.11, 6.485], [0.654, 3.058, 7.667], [5.507, 4.121, 6.353], [7.078, 10.238, 9.484], [8.199, 9.356, 10.274], [8.241, 5.766, 8.834], [6.113, 8.684, 7.628], [2.84, 2.34, 8.775], [4.205, 3.182, 9.107], [7.695, 6.216, 10.262], [4.323, 5.068, 5.738], [8.424, 10.149, 11.681], [1.277, 8.03, 10.972], [4.811, 6.573, 11.811], [5.189, 3.599, 7.861], [1.214, 2.069, 8.772], [5.562, 2.706, 5.481], [2.631, 7.183, 11.012], [8.28, 10.356, 7.211], [7.171, 2.032, 11.733], [6.818, 10.139, 7.894], [4.544, 0.043, 5.092], [0.496, 2.691, 11.798], [6.007, 7.431, 18.486], [4.878, 1.415, 12.712], [9.556, 9.324, 9.415], [5.759, 1.071, 5.645], [3.595, 9.379, 7.242], [0.299, 4.309, 11.856], [6.28, 5.474, 10.154], [9.48, 6.137, 6.865], [2.207, 10.102, 17.507], [8.721, 3.647, 7.215], [3.735, 7.748, 5.233], [1.52, 9.034, 9.688], [0.486, 8.895, 5.608], [0.552, 2.302, 10.21], [8.526, 5.551, 11.485], [1.92, 6.02, 6.413], [4.563, 8.34, 8.046], [7.652, 0.791, 13.951], [1.916, 9.595, 5.163], [3.893, 4.52, 10.01], [0.292, 7.362, 5.039], [4.085, 7.898, 11.15], [8.312, 1.084, 12.415], [8.717, 0.44, 5.74], [3.476, 9.358, 5.614], [0.119, 4.393, 5.456], [10.071, 3.192, 6.45], [10.085, 5.763, 11.918], [9.642, 1.796, 5.738], [0.574, 0.648, 8.238], [4.121, 9.199, 12.043], [1.793, 2.1, 12.489], [5.342, 3.944, 12.087], [8.234, 5.179, 7.352], [7.664, 7.834, 10.484], [5.866, 0.78, 7.241], [5.967, 6.101, 21.921], [3.978, 5.455, 17.817], [4.218, 7.214, 21.63], [2.569, 1.695, 17.891], [5.966, 4.728, 23.393], [7.826, 9.627, 19.418], [0.72, 3.437, 23.021], [9.336, 1.659, 16.452], [2.469, 4.728, 23.392], [6.888, 3.519, 17.386], [7.718, 8.688, 23.017], [4.049, 4.222, 19.408], [0.721, 9.943, 21.434], [5.803, 2.635, 15.024], [7.66, 4.591, 19.037], [9.343, 0.574, 19.766], [2.467, 6.101, 21.919], [2.467, 9.978, 23.393], [9.468, 0.854, 21.917], [9.468, 4.731, 23.394], [2.468, 2.287, 23.448], [5.968, 7.537, 23.446], [3.53, 9.39, 16.113], [0.719, 4.692, 21.437], [0.75, 4.581, 19.281], [7.548, 8.033, 18.15], [4.488, 8.158, 17.937], [2.483, 5.69, 19.828], [7.671, 0.616, 17.893], [7.716, 4.692, 21.438], [7.718, 3.437, 23.021], [9.426, 5.678, 19.755], [9.468, 2.289, 23.445], [2.467, 7.537, 23.444], [4.218, 1.966, 21.631], [9.468, 7.54, 23.445], [2.334, 8.445, 19.436], [1.392, 3.745, 17.421], [2.356, 7.705, 16.242], [7.716, 9.942, 21.433], [6.866, 5.92, 14.651], [0.582, 1.299, 18.335], [2.439, 9.753, 14.597], [5.926, 8.59, 19.741], [7.717, 7.217, 21.63], [6.128, 6.049, 19.46], [7.382, 8.742, 15.486], [5.971, 1.877, 18.235], [0.782, 6.225, 18.067], [4.489, 0.433, 17.697], [8.861, 10.158, 15.836], [5.968, 0.852, 21.921], [-0.621, 9.477, 17.433], [2.575, 0.549, 19.799], [9.467, 9.98, 23.387], [0.719, 8.688, 23.017], [4.218, 9.939, 21.436], [0.719, 1.969, 21.63], [9.49, 7.214, 17.934], [0.752, 9.809, 19.189], [4.219, 4.69, 21.435], [5.969, 2.287, 23.447], [5.968, 9.978, 23.392], [4.218, 8.685, 23.02], [8.482, 5.532, 17.4], [7.718, 1.968, 21.63], [2.468, 0.852, 21.921], [2.666, 6.952, 18.06], [0.718, 7.217, 21.629], [4.139, 9.707, 19.365], [9.467, 6.103, 21.921], [4.219, 3.436, 23.019], [6.336, 7.394, 15.38], [3.08, 4.47, 15.306], [2.249, 1.893, 15.854], [1.725, 3.543, 15.716], [0.83, 8.105, 14.466], [0.272, 3.958, 14.949], [4.265, 2.933, 17.712], [5.934, 0.598, 19.83], [4.809, 7.922, 15.002], [2.381, 3.143, 19.552], [5.169, 4.537, 16.16], [9.106, 5.394, 15.189], [10.06, 9.805, 14.492], [9.873, 7.219, 15.946], [2.645, 0.11, 12.696], [6.052, 6.604, 16.948], [9.411, 1.639, 18.142], [5.872, 1.218, 14.202], [9.647, 8.502, 19.641], [5.109, 0.092, 15.103], [5.962, 3.343, 19.68], [10.174, 6.356, 13.422], [0.122, 6.893, 10.862], [9.342, 3.215, 18.875]]}, "notes_on_the_results": {"known_limit": "Where our DFT code holds a lanthanide's 4f shell in the core, it uses pslibrary's PAW files with an added f projector. That projector was set by agreement with VASP, so a repeat in VASP isn't wholly independent. "}, "run_times": ["melt and quench of 2 cells with the learned potential PET-MAD, 64 runs (168 atoms): 2,543 to 5,725 s each on 4 vCPUs (AMD EPYC, Intel Xeon).", "r²SCAN relaxation in our DFT code, 128 runs (168 atoms): 115 to 1,198 s each on 16 vCPUs (AMD EPYC, Intel Xeon).", "HSE06 single point in our DFT code, 4 runs (168 atoms): 693 to 1,513 s each on 16 vCPUs (AMD EPYC, Intel Xeon)."]}